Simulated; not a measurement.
{"subject": "Diffusion of one Mn adatom on monolayer WS₂", "series": ["Adatoms on monolayer WS₂, in which the adatom changes", "Mn adatoms on free-standing monolayers, in which the monolayer changes"], "substrate": "The cell has W₁₆S₃₂ and one adatom, in 12.68 × 12.68 Å at 60°, and is 18.6 Å high. The sheet is free-standing, with no atom held, and its unstrained r²SCAN+rVV10 lattice constant is 3.170 Å. The clean slab was relaxed in each semilocal method, also from one random shake, which found nothing lower by over 0.02 eV.", "method": {"r²SCAN+rVV10": "Plane-wave PAW in the DFT code, with a cutoff of 510 eV (the middle of a smooth one), 2 × 2 k-points centred on Γ, Gaussian smearing of 0.01 eV extrapolated to zero, and a dipole correction. Spin is collinear, with a free moment. Each site and saddle is converged to 0.03 eV/Å on DFT's own forces, and each saddle's DFT curvature along its path is negative or nearly zero, unless a doubt says otherwise. Forces had an SCF tolerance of 1e-6 eV an atom, which is looser than the default. Each energy had the default, and the program's search for lower electronic states.", "rev-vdW-DF2": "Converged in the same way at its own lattice constant (+0.1%), with a cutoff of 420 eV. It had a search of its own, from r²SCAN+rVV10's paths. Its search took in a site that another search had found, and that proved lower in this method.", "PBEsol": "Converged in the same way at its own lattice constant (-0.8%), with a cutoff of 420 eV. r²SCAN+rVV10's points didn't give its barriers, so it had a search of its own, from those paths.", "HSE06+D3(BJ)": "Single points on r²SCAN+rVV10's structures, at 420 eV, with the search for lower electronic states. D3 has its published weights, under which its coefficients can jump along a path, so the barriers are HSE06's without it. Only each route's highest saddle was repeated.", "search": "The learned potential PET-OMat-S v1.0.0, corrected to this case's 31 r²SCAN+rVV10 points, proposed the structures. From 6 unlike places it found 2 sites and traced 2 paths between sites. Exchange with the surface's atoms isn't covered. Every energy here is DFT's, but which sites a saddle joins, and the stability of each point in other directions, rest on that corrected potential.", "left_out": "The energies have no zero-point or thermal part, and no spin–orbit coupling. The cell is neutral, and the surface has no defects but those named."}, "known_errors": ["Against 87 measured barriers on flat faces, mostly of metals, r²SCAN+rVV10's median error is 26% (0.08 eV), more often too high than too low, which misses our mark of 20%. Between cases that share an adatom or a substrate and differ by over 0.1 eV, it has the right order in 169 of 186 pairs, with a mean error of 47% of the mean difference. The measurements have errors too, and those of different laboratories sometimes differ severalfold. Only 9 of them aren't on metals (Ge(001), Si(001), TiO2(110), graphene), and there the median error is 31% (0.09 eV), or 26% in PBEsol.", "Against 26 measured adsorption energies of metal atoms, nearly all on metals, r²SCAN+rVV10's median error is 26% (0.53 eV; always guessing the measured median gives 15%), and it binds too strongly in 21. That misses our mark of 10%.", "A harder search from other starts, begun on another potential, was made for 10 random cases of this sort. It changed 1 of 8 barriers by over 0.03 eV (+0.03 eV), and 1 more had a value in only one of the searches. Rearranged structures are only met by chance, and it met one over 0.1 eV below the usual search's lowest in none of those cases. In one its lowest site was 0.4 eV (15%) higher.", "In 5 random cases on sheets, a wider cell changed barriers by a mean of 0.01 eV (2% of their mean size) and at most 0.02 eV, and adsorption energies by a mean of 0.03 eV (1% of their mean size) and at most 0.08 eV. In 1 case the larger cell gave no barrier."], "meanings": "An adsorption energy is from the clean slab and the free atom, and is negative where the atom binds. A barrier for hopping is the highest saddle on the lowest route that was found from the adatom's lowest site to a copy of it, less that site's energy. A structure counts as rearranged, and not as a site, if an atom of the slab has left its place, or if the adatom lies over 2 Å below where it would touch the slab from above (by covalent radii).", "doubts": ["Some of these results are doubtful; see the notes after them."], "energies_eV": {"barrier for hopping, in the easiest direction": {"r²SCAN+rVV10": 0.142, "rev-vdW-DF2": 0.286, "PBEsol": 0.587, "HSE06": 0.005}, "adsorption energy": {"r²SCAN+rVV10": -0.649, "rev-vdW-DF2": -0.726, "PBEsol": -1.236, "HSE06+D3(BJ)": -0.442}}, "agreement_between_methods": ["The barrier for hopping spans 0.582 eV among these 4 methods, or 228% of their mean size.", "The adsorption energy spans 0.794 eV among these 4 methods, or 104% of their mean size.", "They agree on the sign of each energy that more than one of them gives."], "rates_per_second": {"about": "At 25, 100, 250 and 400 °C, for crossing one copy of that saddle from the site that its barrier counts from, by transition-state theory with no tunnelling or recrossing. Every method takes r²SCAN+rVV10's prefactors, which treat the adatom alone, on a held slab, as a quantum harmonic oscillator. The prefactors haven't been checked against measurements, and an error of 0.1 eV in a barrier changes a rate 49-fold at 25 °C and 5.6-fold at 400 °C.", "hopping, in the easiest direction": {"prefactor": "3.2e12, 3.2e12, 3.2e12, 3.2e12 (from vibrations of 2.8, 3.0 and 3.3 THz at the site, and 2.5 and 3.5 THz across the saddle)", "note": "The barrier is under 3 kT from 25 °C in HSE06, and from 400 °C in r²SCAN+rVV10. The motion is then no longer by separate hops, and the rate is only a scale.", "r²SCAN+rVV10": "1.3e10, 3.8e10, 1.4e11, 2.7e11", "rev-vdW-DF2": "4.7e7, 4.4e8, 5.6e9, 2.3e10", "PBEsol": "3.8e2, 3.8e4, 7.0e6, 1.3e8", "HSE06": "2.6e12, 2.7e12, 2.8e12, 2.9e12", "fastest_over_slowest": "6.9e9, 7.3e7, 4.0e5, 2.3e4"}}, "routes_in_r²SCAN+rVV10": {"barrier for hopping, in the easiest direction": "Routes of this height span the whole plane. On the corrected potential one of them has 2 moves, of 1.8 and 1.9 Å, and advances by (3.2, 0.0) Å."}, "sites_and_saddles_in_r²SCAN+rVV10": {"lowest site": {"place": "the site above W", "nearest_neighbours_A": "2 S at 2.49, 1 S at 2.57, 1 W at 3.27", "height_over_the_clean_slab's_outermost_atom_A": 1.73, "most_displaced_atom_of_the_slab": "S, by 0.05 Å", "adatom's_Bader_charge_e": 0.66, "adatom's_Hirshfeld_moment_muB": 5.09, "cell's_moment_muB": 5.0, "highest_filled_and_lowest_empty_level_at_the_sampled_k_points_from_the_vacuum_eV": {"r²SCAN+rVV10": [-3.86, -3.66], "HSE06+D3(BJ)": [-3.88, -3.37]}, "atoms_around_the_adatom_A": "Mn 0.00 0.00 0.00; S 1.59 0.89 -1.69; S -1.59 0.89 -1.70; S 0.00 -1.93 -1.70; W 0.00 -0.06 -3.27; S 0.00 3.61 -1.72; S 3.19 -1.89 -1.73; S -3.19 -1.89 -1.73"}, "saddle of the hop": {"energy_over_the_lowest_site_eV": 0.142, "place": "0.8 Å from a hexagon's centre", "nearest_neighbours_A": "2 S at 2.58, 1 S at 3.28, 1 S at 3.54, 1 W at 3.76", "height_over_the_clean_slab's_outermost_atom_A": 2.05, "most_displaced_atom_of_the_slab": "S, by 0.04 Å", "adatom's_Bader_charge_e": 0.6, "adatom's_Hirshfeld_moment_muB": 5.29, "cell's_moment_muB": 5.0, "highest_filled_and_lowest_empty_level_at_the_sampled_k_points_from_the_vacuum_eV": {"r²SCAN+rVV10": [-3.81, -3.47], "HSE06+D3(BJ)": [-3.95, -3.29]}, "adatom's_rough_share_of_the_motion_along_the_path": 0.97, "atoms_around_the_adatom_A": "Mn 0.00 0.00 0.00; S 0.69 1.42 -2.04; S -0.89 -1.31 -2.04; S 2.24 -1.29 -2.02; S -2.51 1.44 -2.04; W -0.91 0.52 -3.61"}, "other site 1": {"energy_over_the_lowest_site_eV": 0.093, "place": "a hexagon's centre", "nearest_neighbours_A": "2 S at 2.68, 1 S at 2.69", "height_over_the_clean_slab's_outermost_atom_A": 2.01, "most_displaced_atom_of_the_slab": "S, by 0.04 Å", "adatom's_Bader_charge_e": 0.64, "adatom's_Hirshfeld_moment_muB": 5.32, "cell's_moment_muB": 5.0, "highest_filled_and_lowest_empty_level_at_the_sampled_k_points_from_the_vacuum_eV": {"r²SCAN+rVV10": [-3.79, -3.41]}, "atoms_around_the_adatom_A": "Mn 0.00 0.00 0.00; S 1.56 -0.90 -1.99; S 0.00 1.81 -1.98; S -1.57 -0.90 -1.99; W 1.58 0.91 -3.57; W 0.00 -1.83 -3.57; W -1.59 0.91 -3.57; S 3.17 1.83 -2.01; S 0.00 -3.67 -2.01; S -3.18 1.83 -2.01"}}, "in_the_other_searches": {"rev-vdW-DF2": {"lowest site": {"place": "the site above W", "nearest_neighbours_A": "2 S at 2.19, 1 S at 2.21, 1 W at 2.60", "size_of_the_adatom's_moment_muB": 2.99}, "saddle of the easiest hop": {"place": "0.7 Å from a hexagon's centre", "nearest_neighbours_A": "2 S at 2.61, 1 S at 3.25, 1 S at 3.62, 1 W at 3.82", "size_of_the_adatom's_moment_muB": 5.0}}, "PBEsol": {"lowest site": {"place": "the site above W", "nearest_neighbours_A": "2 S at 2.16, 1 S at 2.18, 1 W at 2.57", "size_of_the_adatom's_moment_muB": 2.91}, "saddle of the easiest hop": {"place": "0.6 Å from a hexagon's centre", "nearest_neighbours_A": "2 S at 2.49", "size_of_the_adatom's_moment_muB": 4.93}}}, "clean_surface": {"band_edges_on_a_Γ_centred_3x3_mesh_from_the_vacuum_eV": {"r²SCAN+rVV10": [-5.95, -3.98], "HSE06+D3(BJ)": [-6.12, -3.79]}, "the_same_at_the_k_points_of_the_adatom's_runs,_which_can_miss_the_edges": {"r²SCAN+rVV10": [-5.97, -3.7], "HSE06+D3(BJ)": [-6.19, -3.47]}}, "free_atom": {"moment_muB": {"r²SCAN+rVV10": 5.0, "rev-vdW-DF2": 5.0, "PBEsol": 5.0, "HSE06+D3(BJ)": 5.0}}, "notes_on_the_results": {"doubts": ["In rev-vdW-DF2 and PBEsol the spin differs between a site and its saddle. The barrier assumes that it changes freely, and a crossing of the two states elsewhere on the path could lie higher.", "The methods give the adatom unlike spins at its lowest site, with 5.1 μB in r²SCAN+rVV10, 3.0 μB in rev-vdW-DF2, 2.9 μB in PBEsol and 5.2 μB in HSE06+D3(BJ)."]}, "run_times": ["r²SCAN+rVV10 scan of a sheet's lattice constant in the DFT code (3 atoms): 13 s on 8 vCPUs (AMD EPYC).", "r²SCAN+rVV10 relaxation of a clean slab (48 atoms): 66 s on 16 vCPUs (AMD EPYC).", "search for sites and paths on the learned potential PET-OMat-S v1.0.0 (49 atoms): 65 s on 8 vCPUs (AMD EPYC).", "r²SCAN+rVV10 single points that steer the search in the DFT code, 5 runs (49 atoms): 105 to 271 s each on 16 vCPUs (AMD EPYC, AMD EPYC 9755).", "search for sites and paths on the learned potential PET-OMat-S v1.0.0, corrected to the DFT points so far, 11 runs (49 atoms): 98 to 2,118 s each on 8 vCPUs (AMD EPYC).", "r²SCAN+rVV10 points that settle a minimum, and its search for lower states, in the DFT code, 2 runs (49 atoms): 376 to 594 s each on 16 vCPUs (AMD EPYC, Intel Xeon).", "r²SCAN+rVV10 points that settle a saddle, and its search for lower states, in the DFT code, 2 runs (49 atoms): 155 to 389 s each on 16 vCPUs (AMD EPYC).", "r²SCAN+rVV10 single point of a clean slab, with the search for lower states, in the DFT code (48 atoms): 81 s on 16 vCPUs (Intel Xeon).", "r²SCAN+rVV10 states of a free atom in the DFT code (1 atoms): 39 s on 8 vCPUs (AMD EPYC).", "r²SCAN+rVV10 single point of a clean slab, for its band edges, in the DFT code (48 atoms): 16 s on 32 vCPUs (Intel Xeon).", "r²SCAN+rVV10 single points for the adatom's vibrations in the DFT code, 2 runs (49 atoms): 335 to 454 s each on 16 vCPUs (AMD EPYC 9755, Intel Xeon 6975P-C).", "rev-vdW-DF2 scan of a sheet's lattice constant in the DFT code (3 atoms): 23 s on 8 vCPUs (AMD EPYC).", "rev-vdW-DF2 relaxation of a clean slab, 2 runs (48 atoms): 11 to 73 s each on 16 vCPUs (AMD EPYC, Intel Xeon 6975P-C).", "rev-vdW-DF2 single point of a clean slab, with the search for lower states, in the DFT code (48 atoms): 62 s on 16 vCPUs (Intel Xeon).", "rev-vdW-DF2 states of a free atom in the DFT code (1 atoms): 22 s on 8 vCPUs (AMD EPYC).", "rev-vdW-DF2 points that settle a minimum, and its search for lower states, in the DFT code, 2 runs (49 atoms): 97 to 1,645 s each on 16 vCPUs (AMD EPYC, Intel Xeon).", "rev-vdW-DF2 points that settle a saddle, and its search for lower states, in the DFT code (49 atoms): 197 s on 16 vCPUs (Intel Xeon).", "PBEsol scan of a sheet's lattice constant in the DFT code (3 atoms): 12 s on 8 vCPUs (AMD EPYC).", "PBEsol relaxation of a clean slab, 2 runs (48 atoms): 9 to 92 s each on 16 vCPUs (AMD EPYC, Intel Xeon).", "PBEsol single point of a clean slab, with the search for lower states, in the DFT code (48 atoms): 34 s on 16 vCPUs (AMD EPYC).", "PBEsol states of a free atom in the DFT code (1 atoms): 10 s on 8 vCPUs (AMD EPYC).", "PBEsol points that settle a minimum, and its search for lower states, in the DFT code, 2 runs (49 atoms): 181 to 363 s each on 16 vCPUs (AMD EPYC, Intel Xeon).", "PBEsol points that settle a saddle, and its search for lower states, in the DFT code, 2 runs (49 atoms): 163 to 211 s each on 16 vCPUs (AMD EPYC, Intel Xeon).", "PBEsol single points that steer the search in the DFT code, 3 runs (49 atoms): 37 to 85 s each on 16 vCPUs (AMD EPYC, AMD EPYC 9755).", "HSE06+D3(BJ) single point of a clean slab, with the search for lower states, in the DFT code (48 atoms): 701 s on 32 vCPUs (AMD EPYC 9755).", "HSE06+D3(BJ) states of a free atom in the DFT code (1 atoms): 39 s on 8 vCPUs (Intel Xeon).", "HSE06+D3(BJ) single point of a clean slab, for its band edges, in the DFT code (48 atoms): 32 s on 32 vCPUs (Intel Xeon).", "HSE06+D3(BJ) single points, with the search for lower states, in the DFT code (49 atoms): 54 s on one H100.", "r²SCAN+rVV10 points that settle a minimum, and its search for lower states, in the DFT code (49 atoms): 96 s on one H100.", "rev-vdW-DF2 points that settle a minimum, and its search for lower states, in the DFT code, 4 runs (49 atoms): 41 to 87 s each on one H100.", "rev-vdW-DF2 single points that steer the search in the DFT code, 4 runs (49 atoms): 15 to 23 s each on one H100.", "rev-vdW-DF2 points that settle a saddle, and its search for lower states, in the DFT code, 2 runs (49 atoms): 58 to 176 s each on one H100."]}